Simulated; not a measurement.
{"formula": "Ac3Al4Sn2", "space_group": "C2/m", "property": "relaxed structure and formation energy", "method": {"name": "r²SCAN", "program": "dft", "known_error": "On alloys and other crystals with few anions or none in our tests, it missed measured formation enthalpies by 0.05 eV per atom and volumes by 1.5% on average."}, "notes": ["A learned potential took the relaxation's first steps, and DFT finished it. No distortion of lower symmetry was looked for, except any that an order of spins or orbitals brings, so the crystal may be unstable against one.", "The values with spin–orbit coupling rest on a further run, with no atom moved. All the others leave it out.", "The hull is built from a list of measured and predicted phases of these elements, in the same method. Most of those were relaxed by a learned potential and then loosely by DFT, which in a few left the potential's cell as it was.", "The states at the Fermi level are averaged over about 0.1 eV.", "A label such as Ac1 counts that element's sites, in the structure's order.", "The formation energy is relative to fcc Ac, fcc Al and grey Sn.", "Our list of phases has no other structure of this formula, so none was compared.", "r²SCAN puts grey tin, the reference for Sn, about 0.1 eV per atom too far below white tin, the metal (against the real difference in Mehl et al., arXiv:2010.07168). So a metal's formation energy can be about 0.1 eV too high for each Sn atom, as our fit to measured intermetallics also finds, with a wide scatter. That changes its energy above the hull only where elemental Sn is a competing phase.", "Actinium has no stable isotope, so this crystal is radioactive."], "structure": {"cell": {"a": 12.41, "b": 4.564, "c": 9.242, "beta": 98.75}, "sites": [["Ac", "2a", 0, 0, 0], ["Ac", "4i", 0.3351, 0, 0.3304], ["Al", "4i", 0.0491, 0, 0.3901], ["Al", "4i", 0.2714, 0, 0.949], ["Sn", "4i", 0.3852, 0, 0.7216]], "relaxed_in": "r²SCAN", "before_relaxation": {"source": "a calculated one from the Alexandria database", "space_group": "C2/m", "cell": {"a": 12.357, "b": 4.574, "c": 9.236, "beta": 99.66}, "sites": [["Ac", "2a", 0, 0, 0], ["Ac", "4i", 0.3355, 0, 0.3302], ["Al", "4i", 0.048, 0, 0.3892], ["Al", "4i", 0.2712, 0, 0.9492], ["Sn", "4i", 0.3843, 0, 0.7212]]}}, "values": {"formation_energy_eV_per_atom": -0.607, "energy_above_hull_meV_per_atom": 0, "cohesive_energy_eV_per_atom": 4.1, "band_gap_eV": 0.0, "states_at_fermi_level_per_eV_per_atom": 0.32, "unenhanced_sommerfeld_coefficient_mJ_per_K2_per_mol_of_atoms": 0.76, "density_g_per_cm3": 6.59, "volume_Å3_per_atom": 28.74, "magnetic_order": "none", "formation_energy_with_spin_orbit_eV_per_atom": -0.606, "band_gap_with_spin_orbit_eV": 0.0, "states_at_fermi_level_with_spin_orbit_per_eV_per_atom": 0.33, "dimensions_of_bonding": 3, "is_polar": false, "nearest_neighbours_Å": {"Al–Al": 2.52, "Al–Sn": 2.68, "Ac–Al": 3.47}, "neighbours": {"Ac1": "8 Al (2 at 3.47, 2 at 3.56 and 4 at 3.62 Å) and 4 Sn at 3.57 Å", "Ac2": "8 Al at 3.48 to 3.67 Å and 4 Sn (2 at 3.54, 1 at 3.57 and 1 at 3.58 Å)", "Al1": "1 Al at 2.52 Å, 2 Sn at 2.68 Å and 6 Ac at 3.48 to 3.67 Å", "Al2": "2 Al at 2.56 Å, 1 Sn at 2.70 Å and 6 Ac at 3.47 to 3.62 Å", "Sn": "3 Al (2 at 2.68 and 1 at 2.70 Å) and 6 Ac (2 at 3.54, 3 at 3.57 and 1 at 3.58 Å)"}, "lowest_mixture_of_other_formulas": [{"formula": "Ac2Al3Sn", "space_group": "Pmm2", "share_of_atoms": 0.762, "formation_energy_eV_per_atom": -0.582, "structure_is_by_analogy": true}, {"formula": "Ac2Sn3", "space_group": "P-1", "share_of_atoms": 0.159, "formation_energy_eV_per_atom": -0.778, "structure_is_by_analogy": true}, {"formula": "AcAl4", "space_group": "I4/mmm", "share_of_atoms": 0.079, "formation_energy_eV_per_atom": -0.348, "structure_is_by_analogy": true}], "energy_above_that_mixture_meV_per_atom": -12}, "notes_on_the_results": {"notes": ["No lower state came from starting with parallel spins."]}, "run_times": {"relaxation_and_ground_state": ["The learned potential PET-MAD, first guess at the structure, which DFT may not use (9 atoms): 9 s on 4 vCPUs (Intel Xeon).", "r²SCAN single point, 2 runs (9 atoms): 21 s (144 k-points, light settings) and 52 s (50 k-points, spin-polarised) on 4 vCPUs (Intel Xeon).", "r²SCAN single point, 3 runs (9 atoms): from 13 s to 27 s (both of those: 144 k-points, spin-polarised, light settings) on 16 vCPUs (Intel Xeon), summing to 58 s.", "r²SCAN relaxation (9 atoms, 162 k-points, 6 steps): 56 s on 16 vCPUs (Intel Xeon).", "r²SCAN single point with band energies (9 atoms, 200 k-points, bands at 252 k-points): 34 s on 16 vCPUs (Intel Xeon).", "r²SCAN single point with density of states (9 atoms, 80 k-points, 640-point k-mesh for the density of states): 19 s on 16 vCPUs (Intel Xeon).", "r²SCAN+SOC single point with density of states (9 atoms, 80 k-points, 640-point k-mesh for the density of states): 3.5 min on 16 vCPUs (Intel Xeon).", "Together these used 1.8 vCPU-hours."]}}